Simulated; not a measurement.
{"formula": "InTa2Se4", "space_group": "Imm2", "property": "electric field gradients and quadrupole couplings", "method": {"name": "r²SCAN+rVV10", "program": "dft", "known_error": "In our tests on 74 crystals, 83 quadrupole couplings of various elements lay typically 10% from the measured ones, and within 25% four times in five, though small ones can be far off."}, "notes": ["The gradients are for atoms at rest. Vzz is the tensor's principal value of largest size. A coupling is the size of eQVzz/h, for the isotope's tabulated quadrupole moment Q (Stone, IAEA, INDC(NDS)-0833, 2021). A site's number counts its element's sites in the structure's order.", "Spin–orbit coupling is left out, which can move the gradients at and beside In and Ta. In our tests it moved some heavy elements' by next to nothing, and Bi's in Bi₂Se₃ by over half."], "caution": "Some of these results are doubtful; see the notes after them.", "values": {"sites": {"In": {"Vzz_1e21_V_per_m2": -1.83, "asymmetry": 0.86, "Vzz_axis": "along b", "isotope": "115In", "quadrupole_coupling_size_MHz": 34.1, "highest_NQR_line_MHz": 5.33}, "Ta": {"Vzz_1e21_V_per_m2": -10.3, "asymmetry": 0.02, "isotope": "181Ta", "quadrupole_coupling_size_MHz": 793, "highest_NQR_line_MHz": 170}, "Se1": {"Vzz_1e21_V_per_m2": 3.26, "asymmetry": 0.81}, "Se2": {"Vzz_1e21_V_per_m2": -2.97, "asymmetry": 0.44}}}, "structure": {"cell": {"a": 3.473, "b": 16.374, "c": 5.995}, "sites": [["In", "2a", 0, 0, 0], ["Ta", "4d", 0, 0.25, 0.0192], ["Se", "4d", 0, 0.149, 0.6838], ["Se", "4d", 0, 0.3506, 0.687]], "relaxed_in": "r²SCAN+rVV10", "starting_structure": "a calculated one, made by putting other elements into a structure from the Materials Project or the Crystallography Open Database and relaxing it with the learned potential PET-OMat"}, "ground_state": {"method": "r²SCAN+rVV10", "program": "dft", "energy_above_hull_meV_per_atom": 3, "magnetic_order": "none"}, "notes_on_the_results": {"notes": ["By Löwdin's projections, In's p orbital along the axis of Vzz holds 0.39 electrons, and the two across it 0.36 each on average. These counts move charge from anions to cations, so they compare only between sites with like neighbours, and to about 0.03 electron. In our tests an imbalance of under 0.2 electron followed the gradient poorly.", "At Ta, Se1 and Se2, a coarser mesh of k-points may change the gradient by up to a quarter, or by 0.04 × 10²¹ V/m² where it is small.", "Where the asymmetry is near 1, Vzz's sign and axis say little."]}, "run_times": {"this_property": ["r²SCAN+rVV10 single point with electric field gradients, 2 runs (7 atoms): 22 s (3,072 k-points) and 24 s (1,296 k-points) on 16 vCPUs (AMD EPYC).", "r²SCAN+rVV10 single point (7 atoms, 512 k-points): 41 s on 4 vCPUs (AMD EPYC).", "Together these used 15 vCPU-minutes."]}}